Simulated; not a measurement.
{"series": "The residual resistivity of metals with Ti on sites of the host, about 3 for each 100 of all the crystal's sites", "what_changes": "the host", "about": "These values are gathered from the members' own records, and the series may have further members that aren't given here. A pair of members is compared in the methods that have both. The methods disagree on it if two put it in opposite orders, each by more than any stated margin, and it's otherwise too close to tell if one is within that margin. Signs are counted likewise. A percentage is null where the mean size is within the margin. Agreement between methods doesn't show that they're right.", "quantities": [{"quantity": "the residual resistivity, in µΩ·cm", "methods_and_checks": ["The Kubo–Greenwood formula on plane-wave DFT in VASP, with our own extrapolation from an added scattering rate η to none, in three random supercells of about 200 sites, with their atoms at rest after relaxations by a learned potential and then PBEsol. The cells' scatter leaves a value unsure by several per cent or more, in all the methods alike, so close members' order is unsure. We didn't calculate whether a crystal would hold so much disorder. We compared about 680 of our results with about 3 defects for each 100 sites, in PBEsol, with the dilute limit by another method and program, which they needn't match exactly. In hosts with ample carriers, about 530 defects with no spin gave a median of 0.99 times that limit, with four fifths between 0.78 and 1.22 times, and all between 0.3 and 2.5. Another 70 weak scatterers, whose limit is under 5 µΩ·cm, gave 0.8 to 2.3 times, and 34 that were run with spin 0.2 to 1.9. In semimetals and other hosts with few carriers, 46 gave 0.1 to 3.3 times. That leaves out the cases that we call unresolved and ten whose guests lay in another place, and no larger amount was compared. The functionals share these errors, so their spread is no bound on them. This method narrowly passed its lab check on crystals. r²SCAN (or PBEsol, for three with moments) was off by a factor of 1.32 on average, where our limit for passing is 1.35, against the measured residual resistivities of 21 crystals with 2 to 26% of vacancies or solutes. It gave 0.6 to 1.3 times the measured value, but 3.5 times for one nitride whose perfect crystal is unstable. It put in the right order all ten pairs that differ only in amount, and whose measured values differ by over 20%. None had interstitials or exchanged atoms, and none was of NiAl, TiN, Ru, Mo, Rh or Ir."], "members": [{"member": "Cu (fcc), with 2.9 for each 100 of all its sites", "r²SCAN": 27.8, "PBEsol": 28.4, "LDA": 28.7}, {"member": "Al (fcc), with 2.9 for each 100 of all its sites", "r²SCAN": 14.3, "PBEsol": 14.1, "LDA": 14.1}, {"member": "Ir (fcc), with 2.9 for each 100 of all its sites", "note": "Spin–orbit coupling, which these values lack, raised the resistivity of a lone defect of their sort by 22% in our other runs.", "r²SCAN": 8.8, "PBEsol": 8.2, "LDA": 8.4}, {"member": "Rh (fcc), with 2.9 for each 100 of all its sites", "r²SCAN": 8.0, "PBEsol": 8.0, "LDA": 7.9}, {"member": "Ru (hcp), with 3.1 for each 100 of all its sites", "r²SCAN": 11.4, "PBEsol": 11.2, "LDA": 11.0}, {"member": "W (bcc), with 3.0 for each 100 of all its sites", "note": "In r²SCAN, PBEsol and LDA a higher range of η moves the value by over 20%. Spin–orbit coupling, which these values lack, raised the resistivity of a lone defect of their sort by 56% in our other runs.", "r²SCAN": 3.2, "PBEsol": 2.8, "LDA": 2.8}], "agreement": {"margin": 2.0, "all methods": {"on_each_member's_sign": {"agree": 6, "disagree": 0}, "on_each_pair's_order": {"agree": 14, "disagree": 0, "too_close_to_tell": 1}}, "PBEsol against r²SCAN": {"on_each_member's_sign": {"agree": 6, "disagree": 0}, "on_each_pair's_order": {"agree": 14, "disagree": 0, "too_close_to_tell": 1}, "mean_difference": -0.133, "mean_absolute_difference_as_percent_of_the_mean_size": 2.7, "mean_absolute_difference_in_changes_between_members_as_percent_of_their_mean_size": 5.0}, "LDA against r²SCAN": {"on_each_member's_sign": {"agree": 6, "disagree": 0}, "on_each_pair's_order": {"agree": 14, "disagree": 0, "too_close_to_tell": 1}, "mean_difference": -0.1, "mean_absolute_difference_as_percent_of_the_mean_size": 3.3, "mean_absolute_difference_in_changes_between_members_as_percent_of_their_mean_size": 5.3}}}]}